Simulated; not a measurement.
{"formula": "Rb4K3LiBr8", "space_group": "R-3m", "property": "relaxed structure and formation energy", "method": {"name": "r²SCAN+rVV10", "program": "dft"}, "notes": ["The hull is built from a list of measured and predicted phases of these elements, in the same method. Most of those were relaxed by a learned potential and then loosely by DFT, which in a few left the potential's cell as it was.", "A label such as Rb1 counts that element's sites, in the structure's order.", "The formation energy is relative to bcc Rb, bcc K, bcc Li and solid Br₂.", "Our list of phases has no other structure of this formula, so none was compared.", "The gap of a halide in r²SCAN+rVV10 is typically 25 to 35% too narrow, by our tests."], "caution": "Some of these results are doubtful; see the notes after them.", "values": {"formation_energy_eV_per_atom": -1.914, "energy_above_hull_meV_per_atom": 40, "cohesive_energy_eV_per_atom": 3.14, "band_gap_eV": 4.8, "density_g_per_cm3": 3.22, "volume_Å3_per_atom": 35.64, "magnetic_order": "none", "dimensions_of_bonding": 3, "is_polar": false, "nearest_neighbours_Å": {"Li–Br": 3.04, "K–Br": 3.23, "Rb–Br": 3.35}, "neighbours": {"Rb1": "6 Br at 3.54 Å [RbBr₆ octahedron]", "Rb2": "6 Br (2 at 3.35 and 4 at 3.36 Å) [RbBr₆ octahedron, angles 81 to 99°]", "K": "6 Br (2 at 3.23 and 4 at 3.25 Å) [KBr₆ octahedron, angles 82 to 98°]", "Li": "6 Br at 3.04 Å [LiBr₆ octahedron]", "Br1": "3 K at 3.23 Å and 3 Rb at 3.35 Å", "Br2": "1 Li at 3.04 Å, 2 K at 3.25 Å and 3 Rb (2 at 3.36 and 1 at 3.54 Å)"}, "lowest_mixture_of_other_formulas": [{"formula": "KBr", "space_group": "Fm-3m", "share_of_atoms": 0.375, "formation_energy_eV_per_atom": -1.979, "structure_is_from": "the Materials Project"}, {"formula": "Rb2LiBr3", "space_group": "Pnma", "share_of_atoms": 0.375, "formation_energy_eV_per_atom": -1.908, "structure_is_from": "Alexandria"}, {"formula": "RbBr", "space_group": "Pm-3m", "share_of_atoms": 0.25, "formation_energy_eV_per_atom": -1.985, "structure_is_from": "the Materials Project"}], "energy_above_that_mixture_meV_per_atom": 40}, "structure": {"cell": {"a": 9.278, "c": 22.951}, "sites": [["Rb", "3a", 0, 0, 0], ["Rb", "9e", 0.5, 0, 0], ["K", "9d", 0.5, 0, 0.5], ["Li", "3b", 0, 0, 0.5], ["Br", "6c", 0, 0, 0.2454], ["Br", "18h", 0.1569, 0.8431, 0.5743]], "relaxed_in": "r²SCAN+rVV10", "before_relaxation": {"source": "a calculated one from the Alexandria database", "space_group": "C2/m", "cell": {"a": 16.527, "b": 9.473, "c": 9.506, "beta": 124.96}, "sites": [["Rb", "2a", 0, 0, 0], ["Rb", "2b", 0, 0.5, 0], ["Rb", "4e", 0.25, 0.25, 0], ["K", "2c", 0, 0, 0.5], ["K", "4f", 0.25, 0.25, 0.5], ["Li", "2d", 0, 0.5, 0.5], ["Br", "4i", 0.2458, 0, 0.7374], ["Br", "4i", 0.257, 0, 0.265], ["Br", "8j", 0.0036, 0.2708, 0.2818]]}}, "notes_on_the_results": {"notes": ["DFT reaches this structure both by itself and after a learned potential has taken the relaxation's first steps. No distortion of lower symmetry was looked for, except any that an order of spins or orbitals brings, so the crystal may be unstable against one.", "The crystal's relaxation began in space group C2/m with 16 atoms in the primitive cell, and ended within 0.03 Å of the higher symmetry of space group R-3m.", "The RbBr in the mixture lies 3 meV per atom below its usual form, which is in space group Fm-3m (COD 9009737).", "No moments survive from a start with parallel spins.", "Whether the band gap is direct is left open, since the calculated cell is nearly 4 copies of a smaller one, whose bands it folds together."], "on_the_method": {"known_error": "On compounds with a large volume per atom in our tests, it missed measured formation enthalpies by 0.06 eV per atom and volumes by 1.7% on average. Its competing phases and elements may have used any of our builds. Put on one zero, their energies agreed within 0.13 meV per atom in nine of ten, but about one magnetic run in fifty ended in another state."}}, "run_times": {"relaxation_and_ground_state": ["The learned potential PET-MAD, first guess at the structure, which DFT may not use (16 atoms): 20 s on 4 vCPUs (AMD EPYC).", "r²SCAN+rVV10 single point, 2 runs (16 atoms, 16 k-points, spin-polarised): 21 to 28 s each on 4 vCPUs (Intel Xeon).", "r²SCAN+rVV10 relaxation, 4 runs (16 atoms): from 11 s to 12 s (both of those: 16 k-points, 4 steps) on 16 vCPUs (Intel Xeon), summing to 46 s.", "r²SCAN+rVV10 single point with band energies (16 atoms, 16 k-points, bands at 68 k-points): 18 s on 16 vCPUs (Intel Xeon).", "r²SCAN+rVV10 single point with band energies (16 atoms, 16 k-points, bands at 5 k-points): 13 s on 4 vCPUs (Intel Xeon).", "Together these used 23 vCPU-minutes."]}}